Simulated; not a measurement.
{"formula": "Pr2Bi", "space_group": "I4/mmm", "property": "plasma frequency and Fermi velocity", "method": {"name": "r²SCAN+rVV10", "program": "Our DFT code and BoltzTraP2 26.3.1", "known_error": "In our tests on 28 metals, its plasma frequencies missed the measured ones by 13% in the median and were mostly too high, most of all in the magnets Fe and FeSn, at 1.7 and 2.6 times the measured."}, "notes": ["BoltzTraP2 interpolated the bands from 4536 irreducible k-points. The sums over the Fermi surface are at 300 K, without spin–orbit coupling. The plasma frequency is Drude's, unscreened. All electrons are taken to have one mean free path λ, which isn't calculated. Correlations that make electrons heavier are left out.", "These are the figures of the magnetic order that is given, and can change much with that order.", "The remaining notes are on the crystal's structure and ground state.", "Pr is calculated as trivalent, with its 4f electrons held in the core, so their moment and levels are left out. Its PAW file is pslibrary's, regenerated with an added f projector that was set by agreement with VASP.", "The ground state's values with spin–orbit coupling are our DFT code's without it, plus the changes that VASP finds in r²SCAN, since our DFT code can't add it with our PAW files that hold 4f electrons in the core."], "caution": "The crystal's structure or ground state is in some doubt; see the notes after the results.", "values": {"plasma_frequency_eV": 2.91, "rms_fermi_velocity_1e5_m_per_s": 3.69, "resistivity_times_mean_free_path_1e-16_ohm_m2": 24.4, "lowest_plasma_frequency_eV": 1.88, "highest_plasma_frequency_eV": 3.31, "resistivity_times_mean_free_path_along_best_axis_1e-16_ohm_m2": 19.9, "resistivity_times_mean_free_path_along_worst_axis_1e-16_ohm_m2": 44.8, "spin_polarisation_of_current_percent": 34}, "structure": {"cell": {"a": 4.632, "c": 18.217}, "sites": [["Pr", "4c", 0, 0.5, 0], ["Pr", "4e", 0, 0, 0.18], ["Bi", "4e", 0, 0, 0.3619]], "relaxed_in": "r²SCAN+rVV10", "starting_structure": "a calculated one from the Materials Project"}, "ground_state": {"method": "r²SCAN+rVV10", "program": "our DFT code", "energy_above_hull_meV_per_atom": 0, "magnetic_order_without_4f_moments": "ferromagnetic", "kind_of_order_is_decided_in_this_method": false}, "notes_on_the_results": {"notes": ["The plasma frequency is 3.31 eV in the ab plane and 1.88 along c, with a root mean square of 2.91.", "The resistivity times λ is 19.9 × 10⁻¹⁶ Ω m² in the ab plane and 44.8 along c, with a harmonic mean of 24.4.", "The mean plasma frequency is 2.38 eV for the majority spin and 1.67 eV for the minority spin, which add in squares. In these sums the two spins have 0.27 and 0.51 states per eV and atom, with root-mean-square velocities of 5.16 and 2.61 × 10⁵ m/s. With one relaxation time, the current's spin polarisation is 34%, in favour of the majority spin.", "The remaining notes are on the crystal's structure and ground state.", "The magnetic order is undecided, since the lowest states are too close to rank with confidence. DFT often gives a metal weak moments, outside its 4f shells, that the real one lacks, so this one's may not be real."]}, "run_times": {"this_property": ["Our DFT code, r²SCAN+rVV10 single point with band energies, 15 runs (6 atoms, 512 k-points, spin-polarised): from 12 s (bands at 48 k-points) to 46 s (bands at 1,134 k-points) on 16 vCPUs, summing to 7.5 min.", "BoltzTraP2, band interpolation and Boltzmann transport, 5 runs (6 atoms): from 4 s (11 bands, 48 irreducible k-points) to 21 s (10 bands, 1,635 irreducible k-points) on 4 vCPUs (Intel Xeon), summing to 41 s.", "BoltzTraP2, band interpolation and Boltzmann transport (6 atoms, 11 bands, 4,536 irreducible k-points): 83 s on 32 vCPUs (AMD EPYC).", "Together these used 2.8 vCPU-hours."]}}